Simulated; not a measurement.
{"formula": "MgPd6Te", "space_group": "P4/mmm", "property": "Bader charges", "method": {"name": "r²SCAN, with Bader's analysis of the density", "program": "our DFT code", "known_error": "In our tests on over 100 crystals, our DFT code's and VASP's mean charges of an element differed by 0.01 e in the median, and by about 0.3 e at most, in perchlorates, where our DFT code's match a calculation with all the electrons."}, "notes": ["A Bader charge is not an oxidation state: in a salt it's usually smaller, and in an alloy it also counts how the atoms share the space.", "Our own script averages the atoms' charges, and gives any maximum of the density on a bond between two like atoms of a non-metal or metalloid to those atoms.", "Electrons between the atoms, as in an electride, count as an atom's unless the density has a maximum there.", "The values leave out spin–orbit coupling."], "structure": {"cell": {"a": 5.62, "c": 4.01}, "sites": [["Mg", "1a", 0, 0, 0], ["Pd", "2f", 0, 0.5, 0], ["Pd", "4k", 0.2457, 0.2457, 0.5], ["Te", "1c", 0.5, 0.5, 0]], "relaxed_in": "r²SCAN", "starting_structure": "a calculated one from the Alexandria database"}, "values": {"mean_charges_e": {"Mg": 1.61, "Pd": -0.34, "Te": 0.43}, "mean_basin_volumes_Å3": {"Mg": 5.5, "Pd": 17.1, "Te": 18.3}}, "ground_state": {"method": "r²SCAN", "program": "our DFT code", "energy_above_hull_meV_per_atom": 61, "magnetic_order": "none"}, "run_times": {"this_property": ["Our DFT code, r²SCAN single point with Bader charges (8 atoms, 686 k-points): 21 s on 4 vCPUs (AMD EPYC)."]}}